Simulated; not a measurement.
{"subject": "A step of wet etching: the Si–Si bond of SiH₂(OH)–SiH₂CH₃, attacked in water by HO₂⁻, as an oxidant, with 3 further water molecules", "context": "The cluster is a free molecule that stands for one site of carbon-doped silicon, with no lattice to hold it. The etchant is met in the SC-1 clean. Clusters and etchants are crossed systematically, so this needn't be a workable etch, and one step's rate isn't a film's etch rate.", "cluster_smiles": "C[SiH2:2][SiH2:1]O", "etchant_smiles": "[O-:3][OH:4]", "numbered_atoms": "1 is the centre, 2 leaves it, and 3 or an atom like it attacks, and parts from 4. Protons on N, O, S and halogens are free to move, so the names are of the starting forms.", "total_charge": -1, "method": {"search": "A learned potential (OrbMol-v2), with a correction for the solvent that we fitted to DFT, searched at random for the complexes, intermediates and saddles, with protons passing directly or by way of the other molecules. It kept only paths on which the named etchant breaks the named bond, though a water may bind the centre too, and which leave the cluster's other bonds whole. So an attack by another of the molecules, on another bond or on a capping group may be faster. Most of that search ran on a quicker network that we taught to copy the potential, which then refined the lowest. All structures are closed shells, so no path by way of radicals, or of the solid's own electrons and holes, was searched.", "structures_and_vibrations": "B3LYP-D4 in PySCF, in a C-PCM continuum of water with SMD's radii (but at least 2 Å for metals), then converged the lowest candidates, followed each saddle downhill to both its ends by relaxations in short steps, and gave the vibrations, by differences of its forces. Its basis is def2-SVP on H to F, and def2-TZVP on heavier atoms without the main groups' f functions, with diffuse functions on N, chalcogens and halogens. Every structure, vibration and energy here is from DFT or beyond. ", "energies": "Final energies are single points by PySCF, in the def2-TZVPD basis with density fitting, in SMD's continuum of water at 25 °C, with SMD18's radii for Br and I and at least 2 Å for each metal. Elements past Kr have def2's scalar-relativistic core potentials, and there is no other relativity, no spin–orbit coupling and no counterpoise correction. The second continuum is C-PCM, with 1.2 times the van der Waals radii (1.32 Å for H, and at least 2.4 Å for metals) and no surface tensions. The values in a vacuum are on the same structures. There most ions with two or more negative charges don't bind their last electrons, which only the basis holds in. CCSD(T) is a composite estimate of its basis limit in a vacuum, with ωB97M-V's solvation energy added: Hartree–Fock in quadruple zeta, MP2's correlation extrapolated from triple and quadruple zeta (both by PySCF), and Psi4's DLPNO-CCSD(T) less its local MP2 in triple zeta, with its normal cut-offs, but for a tight one on pairs and looser ones on triples. The bases are jun-cc-pV(n+d)Z for H, B to F and Al to Cl, cc-pwCVnZ for the d block, and aug-cc-pwCVnZ less its highest diffuse shell for the heavier p block, with core potentials from Cu on. The d block's outer cores and the heavier p block's d shells are correlated, and other cores are frozen. On 14 small reactions of ours, the local approximation was 0.014 eV (0.6% of their mean size) from canonical CCSD(T) on average, and at most 0.04 eV (3%), and bound every complex a little too weakly.", "charges_and_bond_orders": "Charges, Wiberg's bond orders (both in intrinsic atomic orbitals) and frontier levels are ωB97M-V's in SMD. Atoms are numbered by their lines in that point's own structure, and angles are in degrees.", "free_energies": "A free energy adds to each method's energy the zero-point and thermal terms of a rigid rotor and harmonic oscillator, with Grimme's free-rotor entropy for soft modes, at 1 mol/L. Each state is the lowest arrangement that was found for it, with no symmetry number or entropy of conformers, so values are for one bond. Changes of conformer and of hydrogen bonds, the moves of protons away from an intermediate's centre or within the reactants' and products' complexes, and a metal's uptake of water are all taken to be fast.", "barriers_and_rates": "The barrier is the largest rise in free energy along the path, from the separate reactants, their complex, or any intermediate that is reached before that rise's top. B3LYP-D4, with estimated thermal terms, judges which minima off the path are so reached. But where such a minimum seemed deep enough to raise the barrier, and its way in lay within about 30 kJ/mol of that top, ωB97M-V at 25 °C settles it for all methods. Every method's barrier is along the path that is lowest by ωB97M-V, which needn't be its own lowest. Rates are Eyring's, with no tunnelling or recrossing. The continuum is that of pure water at 25 °C at every temperature, which is a rough stand-in for a hot or concentrated bath, and its own entropy is counted in the energy. Bringing molecules together costs a gas's entropy here, so a barrier from the separate reactants probably grows too fast with temperature, by roughly 15 kJ/mol in 100 K, and these rates give no reliable activation energy."}, "known_errors": "These calculations missed their check against measurements, in every method. On 31 measured rates of molecules in water, ωB97M-V's barriers are 13 kJ/mol (17%) off on average, which is over a hundredfold in rate. It orders 49 of 53 clearly different pairs of molecules' rates rightly, but its differences are about as far off as the measured ones are large. Against 19 etch rates of Si, Ge and their compounds, each taken as one site's barrier, it's 27 kJ/mol (30%) off, and orders only 16 of 21 clear pairs rightly, so it doesn't predict selectivities. Its 22 activation energies are 30 kJ/mol (51%) too low on average. No molecule tested an oxidation, fluoride's attack on Si, or any bond of Si or Ge but Si–O, and nothing tested HfO₂, ZrO₂, a low-k film or any III–V compound but AlN. For Si–Si and Si–H bonds, ωB97M-V's barriers are 4 kJ/mol (5%) off on average against five etch rates of silicon, in baths with no oxidant. In our oxidations by peroxides, ωB97M-V is on average 14 kJ/mol (about 12% of the barrier) above CCSD(T) at 100 highest saddles whose O–O is over 1.7 Å, by up to 49, but on average level with it at 292 shorter ones. So a barrier with a long O–O is probably too high, and its choice between two mechanisms with unlike O–O lengths is unreliable. The products' complex is the lowest oxidised form that was found, which may lie further steps beyond the last saddle. In our own tests, three new searches in place of the one, with an earlier and less thorough way of following them up, moved 102 barriers by 4 kJ/mol (6%) on average, 13 of them by over 10, and by at most 26. Converging and vibrating the structures again in a triple-zeta basis on every atom moved 21 smaller cases' barriers by 1.2 kJ/mol (1.4%) on average, and by at most 4. The forces leave out the grid's response. Adding it, on a finer grid, moved 34 structures' free energies by 0.3 kJ/mol on average (0.4% of a typical barrier), and by at most 3.", "separate_reactants": {"about": "The zero of every level is the cluster alone at 1 mol/L, and the etchant together with its waters at 1 mol/L, each in the continuum. The etchant's waters are arranged as in a further search, for forms with fewer hydrogen bonds, whose softer vibrations lower the free energy. ", "cluster": {"centre": "Si3", "centre's_charge": 0.85, "centre's_neighbours": [{"atoms": "Si3–Si2", "group": "SiH₂(C), which leaves", "length_ang": 2.35, "bond_order": 0.95, "charge": 0.59}, {"atoms": "Si3–O4", "group": "OH", "length_ang": 1.674, "bond_order": 0.74, "charge": -0.92, "hydrogen_bonds_accepted": 0, "angle_from_the_leaving_atom": 112}, {"atoms": "Si3–H10", "group": "H", "length_ang": 1.485, "bond_order": 0.93, "charge": -0.16, "angle_from_the_leaving_atom": 112}, {"atoms": "Si3–H11", "group": "H", "length_ang": 1.491, "bond_order": 0.9, "charge": -0.18, "angle_from_the_leaving_atom": 110}], "highest_filled_eV": -9.554, "lowest_empty_eV": 0.855}, "etchant_with_its_waters": {"molecules": "HO₂⁻ + 3 H₂O", "highest_filled_eV": -8.871, "imaginary_modes_counted_as_real_per_cm": ["54i"]}}, "mechanism": "oxidation in several steps", "lowest_path_found": [{"point": "the reactants' complex", "molecules": "Si₂CH₇O⁻ + H₂O₂ + 3 H₂O", "free_energy_at_25_C_kJ_per_mol": {"ωB97M-V": 5.7, "PBE0-D3(BJ)": 0.7, "r²SCAN-D4": -1.7, "LC-ωPBE-D3(BJ)": 7.7, "CCSD(T)": 5.7, "ωB97M-V in C-PCM": 0.2}, "energy_without_thermal_terms_by_ωB97M-V_kJ_per_mol": -64.0, "centre": "Si3", "centre's_charge": 0.84, "centre's_neighbours": [{"atoms": "Si3–Si2", "group": "SiH₂(C), which leaves", "length_ang": 2.356, "bond_order": 0.94, "charge": 0.55}, {"atoms": "Si3–O4", "group": "O", "length_ang": 1.623, "bond_order": 0.87, "charge": -1.02, "hydrogen_bonds_accepted": 3, "angle_from_the_leaving_atom": 113}, {"atoms": "Si3–H15", "group": "H", "length_ang": 1.501, "bond_order": 0.89, "charge": -0.2, "angle_from_the_leaving_atom": 108}, {"atoms": "Si3–H16", "group": "H", "length_ang": 1.501, "bond_order": 0.88, "charge": -0.2, "angle_from_the_leaving_atom": 107}]}, {"point": "saddle 1", "what": "Between the two ends of its descents, Si3–O5 forms.", "unstable_mode_per_cm": "64i", "that_mode_mostly_changes": ["Si3–O5"], "free_energy_at_25_C_kJ_per_mol": {"ωB97M-V": 34.7, "PBE0-D3(BJ)": 38.9, "r²SCAN-D4": 33.1, "LC-ωPBE-D3(BJ)": 42.9, "CCSD(T)": 38.3, "ωB97M-V in C-PCM": 29.3}, "energy_without_thermal_terms_by_ωB97M-V_kJ_per_mol": -42.4, "centre": "Si3", "centre's_charge": 0.84, "centre's_neighbours": [{"atoms": "Si3–Si2", "group": "SiH₂(C), which leaves", "length_ang": 2.343, "bond_order": 0.95, "charge": 0.58}, {"atoms": "Si3–O4", "group": "OH", "length_ang": 1.692, "bond_order": 0.71, "charge": -0.89, "hydrogen_bonds_accepted": 1, "angle_from_the_leaving_atom": 117}, {"atoms": "Si3–O5", "group": "O(O)", "length_ang": 2.271, "bond_order": 0.2, "charge": -0.53, "hydrogen_bonds_accepted": 2, "angle_from_the_leaving_atom": 81}, {"atoms": "Si3–H15", "group": "H", "length_ang": 1.492, "bond_order": 0.88, "charge": -0.2, "angle_from_the_leaving_atom": 115}, {"atoms": "Si3–H16", "group": "H", "length_ang": 1.517, "bond_order": 0.84, "charge": -0.24, "angle_from_the_leaving_atom": 105}]}, {"point": "intermediate 1", "what": "an adduct", "molecules": "Si₂CH₉O₃⁻ + 3 H₂O", "free_energy_at_25_C_kJ_per_mol": {"ωB97M-V": 15.2, "PBE0-D3(BJ)": 20.1, "r²SCAN-D4": 16.0, "LC-ωPBE-D3(BJ)": 22.5, "CCSD(T)": 19.2, "ωB97M-V in C-PCM": 8.3}, "energy_without_thermal_terms_by_ωB97M-V_kJ_per_mol": -58.6, "centre": "Si3", "centre's_charge": 0.84, "centre's_neighbours": [{"atoms": "Si3–Si2", "group": "SiH₂(C), which leaves", "length_ang": 2.353, "bond_order": 0.94, "charge": 0.56}, {"atoms": "Si3–O4", "group": "OH", "length_ang": 1.81, "bond_order": 0.51, "charge": -0.92, "hydrogen_bonds_accepted": 1, "angle_from_the_leaving_atom": 95}, {"atoms": "Si3–O6", "group": "O(O)", "length_ang": 1.905, "bond_order": 0.43, "charge": -0.54, "hydrogen_bonds_accepted": 1, "angle_from_the_leaving_atom": 94}, {"atoms": "Si3–H15", "group": "H", "length_ang": 1.499, "bond_order": 0.87, "charge": -0.21, "angle_from_the_leaving_atom": 120}, {"atoms": "Si3–H16", "group": "H", "length_ang": 1.498, "bond_order": 0.88, "charge": -0.21, "angle_from_the_leaving_atom": 117}]}, {"point": "saddle 2", "what": "Between the two ends of its descents, Si2–O5 forms, Si3–Si2 breaks, O5–O6 breaks and H17 moves from O4 to O6.", "unstable_mode_per_cm": "438i", "that_mode_mostly_changes": ["O5–O6", "Si2–O5"], "free_energy_at_25_C_kJ_per_mol": {"ωB97M-V": 41.4, "PBE0-D3(BJ)": 35.7, "r²SCAN-D4": 7.4, "LC-ωPBE-D3(BJ)": 67.3, "CCSD(T)": 34.7, "ωB97M-V in C-PCM": 33.3}, "energy_without_thermal_terms_by_ωB97M-V_kJ_per_mol": -32.7, "centre": "Si3", "centre's_charge": 0.99, "centre's_neighbours": [{"atoms": "Si3–Si2", "group": "SiH₂(C), which leaves", "length_ang": 2.446, "bond_order": 0.73, "charge": 0.54}, {"atoms": "Si3–O4", "group": "OH", "length_ang": 1.725, "bond_order": 0.62, "charge": -0.9, "hydrogen_bonds_accepted": 1, "angle_from_the_leaving_atom": 146}, {"atoms": "Si3–O5", "group": "O(O)", "length_ang": 1.761, "bond_order": 0.55, "charge": -0.58, "hydrogen_bonds_accepted": 1, "angle_from_the_leaving_atom": 75}, {"atoms": "Si3–H15", "group": "H", "length_ang": 1.53, "bond_order": 0.78, "charge": -0.26, "angle_from_the_leaving_atom": 86}, {"atoms": "Si3–H16", "group": "H", "length_ang": 1.495, "bond_order": 0.87, "charge": -0.22, "angle_from_the_leaving_atom": 106}], "other_changing_bonds": [{"atoms": "Si2–O5", "length_ang": 2.614, "bond_order": 0.14}, {"atoms": "O5–O6", "length_ang": 1.622, "bond_order": 0.81}]}, {"point": "the products' complex", "molecules": "Si₂CH₇O₂⁻ + 4 H₂O", "free_energy_at_25_C_kJ_per_mol": {"ωB97M-V": -546.8, "PBE0-D3(BJ)": -522.8, "r²SCAN-D4": -538.6, "LC-ωPBE-D3(BJ)": -532.0, "CCSD(T)": -554.3, "ωB97M-V in C-PCM": -552.5}, "energy_without_thermal_terms_by_ωB97M-V_kJ_per_mol": -618.6, "centre": "Si3", "centre's_charge": 1.35, "centre's_neighbours": [{"atoms": "Si3–Si2", "group": "SiH₂(C)(O), which leaves", "length_ang": 3.124, "bond_order": 0, "charge": 1.23}, {"atoms": "Si3–O4", "group": "O", "length_ang": 1.601, "bond_order": 0.92, "charge": -1.04, "hydrogen_bonds_accepted": 3}, {"atoms": "Si3–O5", "group": "O(Si)", "length_ang": 1.661, "bond_order": 0.69, "charge": -1.02, "hydrogen_bonds_accepted": 0}, {"atoms": "Si3–H15", "group": "H", "length_ang": 1.492, "bond_order": 0.84, "charge": -0.24}, {"atoms": "Si3–H16", "group": "H", "length_ang": 1.491, "bond_order": 0.85, "charge": -0.23}]}], "barrier": {"at_25_C_kJ_per_mol": {"ωB97M-V": 41.4, "PBE0-D3(BJ)": 38.9, "r²SCAN-D4": 34.8, "LC-ωPBE-D3(BJ)": 67.3, "CCSD(T)": 38.3, "ωB97M-V in C-PCM": 33.3}, "range_over_the_methods_kJ_per_mol": 34.0, "that_range_as_percent_of_ωB97M-V's_barrier": 82, "by_ωB97M-V_it_runs": "from the separate reactants to saddle 2", "its_parts_by_ωB97M-V_kJ_per_mol": {"energy_in_a_vacuum": -101.1, "the_continuum": 68.4, "zero_point_energy": 13.0, "thermal_enthalpy": -4.8, "minus_T_times_entropy": 65.9}, "the_same_rise_by_the_structures'_B3LYP-D4_kJ_per_mol": 46.4}, "rates": [{"celsius": 25, "barrier_by_ωB97M-V_kJ_per_mol": 41.4, "log10_of_the_rate_per_second_with_1_mol_per_L_of_etchant": {"ωB97M-V": 5.5, "PBE0-D3(BJ)": 6.0, "r²SCAN-D4": 6.7, "LC-ωPBE-D3(BJ)": 1.0, "CCSD(T)": 6.1, "ωB97M-V in C-PCM": 7.0}, "log10_of_the_dilute_rate_constant_from_the_separate_reactants_by_ωB97M-V_L_per_mol_s": 5.5}, {"celsius": 80, "barrier_by_ωB97M-V_kJ_per_mol": 53.0, "log10_of_the_rate_per_second_with_1_mol_per_L_of_etchant": {"ωB97M-V": 5.0, "PBE0-D3(BJ)": 5.4, "r²SCAN-D4": 6.2, "LC-ωPBE-D3(BJ)": 1.2, "CCSD(T)": 5.5, "ωB97M-V in C-PCM": 6.2}}], "net_reaction": {"about": "That bond's reaction with the neutral reagent, between separate molecules in the continuum with no explicit water, each at 1 mol/L but for water, which is pure. The path's own products may differ from these, as by taking up water. Against eight measured equilibria, ωB97M-V's net reactions are 28 kJ/mol (109%) too favourable for the four in which HF replaces a borate's OH, and 6 (47%) off on average for the rest.", "smiles": "C[SiH2][SiH2]O + OO >> C[SiH2]O[SiH2]O + O", "free_energy_at_25_C_kJ_per_mol": {"ωB97M-V": -550.2, "PBE0-D3(BJ)": -522.7, "r²SCAN-D4": -538.4, "LC-ωPBE-D3(BJ)": -537.9, "CCSD(T)": -559.2, "ωB97M-V in C-PCM": -551.5}, "energy_without_thermal_terms_by_ωB97M-V_kJ_per_mol": -566.6}, "other_saddles_or_held_points": {"about": "These are the structures' own B3LYP-D4 energies, with no thermal terms, above the reactants' complex. None is on the paths above.", "list": [{"between": ["the reactants' complex", "an intermediate with the bond whole"], "is_a_saddle": true, "energy_kJ_per_mol": 44.7, "changing_bonds_ang": ["Si–O 2.30"]}, {"between": ["the products' complex", "an intermediate with the bond whole"], "is_a_saddle": true, "energy_kJ_per_mol": 61.7, "changing_bonds_ang": ["Si–Si 2.42", "Si–O 2.65", "O–O 1.68"]}]}, "starts_in_the_search": 8644, "series": ["SiH₂(OH) bound to a substituted Si, in which what changes is the group that leaves", "SiH₂(OH)–SiH₂CH₃ with each etchant"], "structures_ang": {"the separate cluster": ["C 1.801 -0.253 -0.047", "Si 0.369 0.837 -0.577", "Si -1.688 -0.167 -0.044", "O -1.810 -0.515 1.590", "H 1.757 -1.226 -0.563", "H 1.761 -0.438 1.039", "H 2.768 0.222 -0.281", "H 0.449 2.168 0.091", "H 0.403 1.080 -2.048", "H -2.842 0.726 -0.317", "H -1.876 -1.412 -0.843", "H -1.093 -1.023 2.000"], "the reactants' complex": ["C 0.792 2.602 -0.147", "Si -0.426 1.990 -1.443", "Si -0.167 -0.298 -1.942", "O -0.357 -1.251 -0.642", "O 2.318 -0.578 0.961", "O 1.735 -1.879 0.718", "O 0.661 0.298 2.909", "O -1.702 -3.527 -0.825", "O -1.560 -0.334 1.502", "H 0.667 3.680 0.040", "H 1.829 2.424 -0.477", "H 0.641 2.066 0.802", "H -0.265 2.788 -2.698", "H -1.818 2.250 -0.966", "H -1.136 -0.647 -3.034", "H 1.189 -0.473 -2.563", "H 1.769 -0.237 1.720", "H 0.914 -1.649 0.152", "H -0.201 0.092 2.456", "H 0.675 -0.264 3.698", "H -1.174 -2.676 -0.782", "H -1.143 -4.137 -1.329", "H -2.102 0.427 1.245", "H -1.140 -0.667 0.646"], "saddle 1": ["C 1.151 -2.057 2.107", "Si 1.261 -1.962 0.231", "Si 1.429 0.252 -0.518", "O 0.924 0.582 -2.099", "O -0.810 0.194 -0.145", "O -1.541 -0.331 -1.294", "O -1.535 2.746 -0.168", "O -2.324 -0.512 1.926", "O 0.242 3.353 -2.244", "H 1.038 -3.099 2.448", "H 0.292 -1.475 2.475", "H 2.065 -1.643 2.564", "H 2.423 -2.792 -0.216", "H 0.056 -2.609 -0.376", "H 1.209 1.284 0.536", "H 2.910 0.460 -0.777", "H -0.010 0.319 -2.227", "H -1.452 -1.296 -1.189", "H -1.288 1.772 -0.148", "H -2.471 2.764 -0.413", "H -1.723 -0.272 1.163", "H -2.011 -1.379 2.221", "H -0.431 3.256 -1.531", "H 0.594 2.443 -2.325"], "intermediate 1": ["C 2.919 0.426 2.086", "Si 1.837 -1.050 1.628", "Si 0.177 -0.474 0.064", "O 1.315 -0.344 -1.337", "O -1.044 0.440 2.387", "O -1.239 -0.546 1.336", "O -0.094 0.649 -3.387", "O -2.814 0.339 -2.756", "O -3.409 0.299 0.002", "H 3.366 0.867 1.180", "H 2.316 1.204 2.580", "H 3.736 0.135 2.767", "H 2.726 -2.102 1.037", "H 1.292 -1.654 2.882", "H -0.656 -1.543 -0.577", "H -0.124 0.986 -0.086", "H 1.722 -1.185 -1.595", "H -1.085 1.288 1.906", "H 0.474 0.292 -2.647", "H 0.139 1.587 -3.452", "H -1.849 0.457 -2.899", "H -2.947 0.325 -1.783", "H -2.638 -0.055 0.527", "H -4.121 -0.344 0.139"], "saddle 2": ["C -2.870 -0.445 1.457", "Si -1.552 0.828 1.025", "Si 0.865 0.520 1.229", "O 2.337 0.157 0.406", "O 0.214 -1.098 0.987", "O 1.286 -2.314 0.930", "O -0.103 0.822 -2.839", "O 2.504 1.215 -2.073", "O -0.621 -1.666 -1.643", "H -2.827 -1.296 0.760", "H -2.709 -0.833 2.476", "H -3.883 -0.011 1.411", "H -1.763 2.031 1.903", "H -1.821 1.331 -0.362", "H 0.986 1.990 0.822", "H 1.159 0.557 2.695", "H 2.483 -0.808 0.396", "H 1.293 -2.562 1.870", "H 0.838 0.997 -2.584", "H -0.452 -0.812 -2.100", "H 3.106 0.669 -2.600", "H 2.503 0.803 -1.168", "H -0.624 1.422 -2.283", "H -0.350 -1.494 -0.716"], "the products' complex": ["C -2.443 -0.510 -0.977", "Si -2.551 -0.146 0.842", "Si 0.214 -1.367 1.630", "O 1.070 -0.422 0.663", "O -1.387 -0.932 1.706", "O 1.219 -0.922 -1.918", "O 0.585 1.775 -2.394", "O 0.627 2.175 0.390", "O 3.668 0.062 0.989", "H -2.501 -1.594 -1.166", "H -3.276 -0.021 -1.509", "H -1.497 -0.131 -1.396", "H -3.862 -0.578 1.393", "H -2.418 1.319 1.078", "H 0.233 -2.789 1.177", "H 0.689 -1.326 3.043", "H 1.178 -0.773 -0.922", "H 2.145 -1.140 -2.102", "H 0.821 0.821 -2.351", "H 0.560 2.033 -1.445", "H -0.254 2.370 0.744", "H 0.762 1.192 0.550", "H 3.728 1.023 1.085", "H 2.690 -0.122 0.889"]}, "run_times": ["search by a learned potential (OrbMol-v2) plus a model of solvation (24 atoms): 648 s on 32 vCPUs (Intel Xeon).", "convergence of saddles, with the descents to their ends, by B3LYP-D4 in C-PCM water, in PySCF, 4 runs (24 atoms): 434 to 666 s each on 8 vCPUs (AMD EPYC).", "relaxation of the lowest candidates by B3LYP-D4 in C-PCM water, in PySCF, 3 runs (24 atoms): 287 to 367 s each on 8 vCPUs (AMD EPYC, Intel Xeon).", "vibrations by B3LYP-D4 in C-PCM water, in PySCF, 5 runs (24 atoms): 383 to 616 s each on 16 vCPUs (AMD EPYC, Intel Xeon).", "def2-TZVPD single points in PySCF, in four functionals in SMD water, and in ωB97M-V also in C-PCM and a vacuum, 12 runs (3 to 24 atoms): 18 to 736 s each on 4 vCPUs (AMD EPYC, Intel Xeon).", "search by a learned potential (OrbMol-v2) plus a model of solvation, 3 runs (12 to 13 atoms): 21 to 329 s each on 16 vCPUs (AMD EPYC, Intel Xeon).", "relaxation of the lowest candidates by B3LYP-D4 in C-PCM water, in PySCF, 5 runs (3 to 13 atoms): 17 to 172 s each on 4 vCPUs (AMD EPYC, Intel Xeon).", "vibrations by B3LYP-D4 in C-PCM water, in PySCF, 5 runs (3 to 13 atoms): 7 to 196 s each on 4 vCPUs (AMD EPYC).", "search by a learned potential (OrbMol-v2) plus a model of solvation, 2 runs (3 to 4 atoms): 10 to 60 s each on 4 vCPUs (AMD EPYC)."]}